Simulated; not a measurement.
{"formula": "MgTiIrAl", "space_group": "F-43m", "property": "surface energy and band edges", "of": {"face": "(1 1 0)", "termination": "MgTiIrAl, with MgTiIrAl at 2.20 Å beneath it as cut"}, "method": {"name": "r²SCAN on a slab, with HSE06 for the band edges that are marked so", "program": "dft", "known_error": "In our tests on ten faces, ionisation energies were on average 0.4 eV off in HSE06 and 0.8 in r²SCAN, and up to 1.1 and 1.7 too low (MgO), and seven faces' affinities 0.3 and 0.4 eV off on average, and up to 0.9 and 1.2; the surface energy is untested."}, "notes": ["The band edges given are the crystal's own.", "The surface stress is rough: in our test on one face of a metal, it went from 0.8 to 1.9 N/m with the mesh and the thickness.", "The cut breaks 14.6 Mg–Ir (3.11 Å), 14.6 Ti–Al (3.11 Å), 7.3 Ir–Al (2.69 Å), 7.3 Mg–Al (2.69 Å), 7.3 Mg–Ti (2.69 Å) and 7.3 Ti–Ir (2.69 Å) bonds per nm², for the two new faces together.", "The slab is bare and stoichiometric. A learned potential (PET-OMat) chose its cut and starting positions, from which r²SCAN relaxed it, with its middle held. A reconstruction may have been missed.", "The values leave out spin–orbit coupling.", "The remaining notes are on the crystal's structure and ground state.", "In an intermetallic compound, boride, carbide or silicide of a transition metal, the gap in r²SCAN can be too wide as well as too narrow."], "caution": "Some of these results are doubtful; see the notes after them.", "values": {"surface_energy_J_per_m2": 1.93, "ionisation_energy_eV": 4.24, "electron_affinity_eV": 3.13, "ionisation_energy_hse06_eV": 4.24, "electron_affinity_hse06_eV": 2.62, "work_function_eV": 4.13, "gap_at_face_eV": 0.0, "tensile_surface_stress_averaged_over_directions_N_per_m": 2.4, "outer_atoms_move_out_from_slab_middle_A": {"Mg": 0.82, "Ir": -0.21, "Al": -0.02, "Ti": -0.09}}, "structure": {"cell": {"a": 6.215}, "sites": [["Mg", "4a", 0, 0, 0], ["Ti", "4c", 0.25, 0.25, 0.25], ["Ir", "4b", 0.5, 0.5, 0.5], ["Al", "4d", 0.75, 0.75, 0.75]], "relaxed_in": "r²SCAN", "starting_structure": "a calculated one from the Open Quantum Materials Database", "slab": {"atoms": 40, "thickness_A": 22.0, "surface_cell": {"a": 4.39, "b": 6.21, "gamma": 90.0}}}, "ground_state": {"method": "r²SCAN", "program": "dft", "energy_above_hull_meV_per_atom": 7, "magnetic_order": "none"}, "notes_on_the_results": {"notes": ["The face has states of its own at the Fermi level. Moments or a larger reconstruction could open a gap and lower the energy.", "The band edges in HSE06 rest on its gap for the crystal, of 1.62 eV. In our tests on eight semiconductors of Ru or Ir, HSE06's gaps were 0.3 eV wider than measured on average, and r²SCAN's were the nearer in six.", "HSE06 was run on a mesh that is coarse for a slab with no gap, so its band edges are less sure."]}, "run_times": {"this_property": ["The learned potential PET-OMat, first guess at the structure, which DFT may not use (4 atoms): 13 s on 4 vCPUs (AMD EPYC).", "The learned potential PET-OMat, screening and relaxations of candidate slabs, 3 runs (at most 128 atoms): from 29 s (1 face) to 1.7 min (8 faces) on 16 vCPUs (AMD EPYC), summing to 3.0 min.", "r²SCAN relaxation in a fixed cell, 16 runs (cell with vacuum): from 14 s (16 atoms, 81 k-points, 3 steps) to 2.2 min (56 atoms, 45 k-points, 6 steps) on 16 vCPUs (AMD EPYC), summing to 14 min.", "r²SCAN relaxation in a fixed cell, 2 runs (16 k-points, cell with vacuum): 18 s (16 atoms, 6 steps) and 31 s (20 atoms, 5 steps) on 4 vCPUs (AMD EPYC).", "r²SCAN single point, 21 runs: from 17 s (40 atoms, 15 k-points, cell with vacuum) to 1.9 min (56 atoms, 91 k-points, cell with vacuum) on 16 vCPUs (AMD EPYC), summing to 18 min.", "r²SCAN single point, 15 runs: from 8 s (4 atoms, 175 k-points) to 62 s (4 atoms, 3,510 k-points) on 4 vCPUs (AMD EPYC), summing to 6.8 min.", "HSE06 single point with band energies (4 atoms, 6×6×6 k-mesh, bands at 2 k-points): 11 s on 16 vCPUs (AMD EPYC).", "r²SCAN single point with band energies, 2 runs (4 atoms, bands at 1 k-point): 6 s (6×6×6 k-mesh) and 6 s (5×5×5 k-mesh) on 4 vCPUs (AMD EPYC).", "HSE06 single point, 6 runs (cell with vacuum): from 30 s (16 atoms, 25 k-points) to 3.4 min (40 atoms, 16 k-points) on 16 vCPUs (AMD EPYC), summing to 10 min.", "Together these used 13 vCPU-hours.", "These runs were for 6 cuts of its faces together."]}}